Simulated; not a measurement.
{"formula": "C17H19NO2", "space_group": "P-1", "property": "electric field gradients and quadrupole couplings", "method": {"name": "r²SCAN+rVV10", "program": "dft", "known_error": "In our tests on 74 crystals, 83 quadrupole couplings of various elements lay typically 10% from the measured ones, and within 25% four times in five, though small ones can be far off."}, "notes": ["The gradients are for atoms at rest. Vzz is the tensor's principal value of largest size. A coupling is the size of eQVzz/h, for the isotope's tabulated quadrupole moment Q (Stone, IAEA, INDC(NDS)-0833, 2021). A site's number counts its element's sites in the structure's order.", "Our tests had no ²H, and no ¹⁴N in a molecule. Where water or a CH₃, NH₃ or NH₄ group turns, a measured coupling is an average, and can be far smaller.", "The remaining notes are on the crystal's structure and ground state.", "In a crystal of molecules, the gap in r²SCAN+rVV10 was typically 35 to 45% narrower than by G₀W₀ in our tests."], "caution": "Some of these results are doubtful; see the notes after them.", "values": {"sites": {"C1": {"Vzz_1e21_V_per_m2": -2.41, "asymmetry": 0.71}, "C2": {"Vzz_1e21_V_per_m2": 2.85, "asymmetry": 0.18}, "C3": {"Vzz_1e21_V_per_m2": 2.44, "asymmetry": 0.27}, "C4": {"Vzz_1e21_V_per_m2": 2.33, "asymmetry": 0.24}, "C5": {"Vzz_1e21_V_per_m2": 4.7, "asymmetry": 0.2}, "C6": {"Vzz_1e21_V_per_m2": 2.34, "asymmetry": 0.38}, "C7": {"Vzz_1e21_V_per_m2": 1.93, "asymmetry": 0.17}, "C8": {"Vzz_1e21_V_per_m2": 2.74, "asymmetry": 0.37}, "C9": {"Vzz_1e21_V_per_m2": -2.95, "asymmetry": 0.37}, "C10": {"Vzz_1e21_V_per_m2": 3.32, "asymmetry": 0.21}, "C11": {"Vzz_1e21_V_per_m2": -0.7, "asymmetry": 0.85}, "C12": {"Vzz_1e21_V_per_m2": 2.17, "asymmetry": 0.36}, "C13": {"Vzz_1e21_V_per_m2": 0.52, "asymmetry": 0.83}, "C14": {"Vzz_1e21_V_per_m2": 4.65, "asymmetry": 0.02}, "C15": {"Vzz_1e21_V_per_m2": -3.12, "asymmetry": 0.3}, "C16": {"Vzz_1e21_V_per_m2": 2.01, "asymmetry": 0.27}, "C17": {"Vzz_1e21_V_per_m2": 2.69, "asymmetry": 0.12}, "H1": {"Vzz_1e21_V_per_m2": 2.94, "asymmetry": 0.07, "isotope": "2H", "quadrupole_coupling_size_MHz": 0.203, "highest_NQR_line_MHz": 0.156}, "H2": {"Vzz_1e21_V_per_m2": 2.87, "asymmetry": 0.06, "isotope": "2H", "quadrupole_coupling_size_MHz": 0.199, "highest_NQR_line_MHz": 0.152}, "H3": {"Vzz_1e21_V_per_m2": 2.67, "asymmetry": 0.1, "isotope": "2H", "quadrupole_coupling_size_MHz": 0.184, "highest_NQR_line_MHz": 0.143}, "H4": {"Vzz_1e21_V_per_m2": 2.9, "asymmetry": 0.07, "isotope": "2H", "quadrupole_coupling_size_MHz": 0.2, "highest_NQR_line_MHz": 0.154}, "H5": {"Vzz_1e21_V_per_m2": 2.69, "asymmetry": 0.08, "isotope": "2H", "quadrupole_coupling_size_MHz": 0.186, "highest_NQR_line_MHz": 0.143}, "H6": {"Vzz_1e21_V_per_m2": 2.68, "asymmetry": 0.08, "isotope": "2H", "quadrupole_coupling_size_MHz": 0.185, "highest_NQR_line_MHz": 0.143}, "H7": {"Vzz_1e21_V_per_m2": 2.89, "asymmetry": 0.07, "isotope": "2H", "quadrupole_coupling_size_MHz": 0.2, "highest_NQR_line_MHz": 0.154}, "H8": {"Vzz_1e21_V_per_m2": 2.79, "asymmetry": 0.02, "isotope": "2H", "quadrupole_coupling_size_MHz": 0.193, "highest_NQR_line_MHz": 0.146}, "H9": {"Vzz_1e21_V_per_m2": 2.81, "asymmetry": 0.01, "isotope": "2H", "quadrupole_coupling_size_MHz": 0.194, "highest_NQR_line_MHz": 0.146}, "H10": {"Vzz_1e21_V_per_m2": 2.64, "asymmetry": 0.08, "isotope": "2H", "quadrupole_coupling_size_MHz": 0.183, "highest_NQR_line_MHz": 0.141}, "H11": {"Vzz_1e21_V_per_m2": 2.78, "asymmetry": 0.03, "isotope": "2H", "quadrupole_coupling_size_MHz": 0.192, "highest_NQR_line_MHz": 0.145}, "H12": {"Vzz_1e21_V_per_m2": 2.89, "asymmetry": 0.08, "isotope": "2H", "quadrupole_coupling_size_MHz": 0.2, "highest_NQR_line_MHz": 0.154}, "H13": {"Vzz_1e21_V_per_m2": 2.69, "asymmetry": 0.09, "isotope": "2H", "quadrupole_coupling_size_MHz": 0.186, "highest_NQR_line_MHz": 0.144}, "H14": {"Vzz_1e21_V_per_m2": 2.61, "asymmetry": 0.06, "isotope": "2H", "quadrupole_coupling_size_MHz": 0.18, "highest_NQR_line_MHz": 0.138}, "H15": {"Vzz_1e21_V_per_m2": 2.83, "asymmetry": 0.03, "isotope": "2H", "quadrupole_coupling_size_MHz": 0.195, "highest_NQR_line_MHz": 0.148}, "H16": {"Vzz_1e21_V_per_m2": 2.8, "asymmetry": 0.1, "isotope": "2H", "quadrupole_coupling_size_MHz": 0.194, "highest_NQR_line_MHz": 0.15}, "H17": {"Vzz_1e21_V_per_m2": 2.77, "asymmetry": 0.03, "isotope": "2H", "quadrupole_coupling_size_MHz": 0.191, "highest_NQR_line_MHz": 0.145}, "H18": {"Vzz_1e21_V_per_m2": 2.85, "asymmetry": 0.07, "isotope": "2H", "quadrupole_coupling_size_MHz": 0.197, "highest_NQR_line_MHz": 0.151}, "H19": {"Vzz_1e21_V_per_m2": 2.74, "asymmetry": 0.02, "isotope": "2H", "quadrupole_coupling_size_MHz": 0.189, "highest_NQR_line_MHz": 0.143}, "O1": {"Vzz_1e21_V_per_m2": 17.3, "asymmetry": 0.66, "isotope": "17O", "quadrupole_coupling_size_MHz": 10.7, "highest_NQR_line_MHz": 2.99}, "O2": {"Vzz_1e21_V_per_m2": 17.3, "asymmetry": 0.62, "isotope": "17O", "quadrupole_coupling_size_MHz": 10.7, "highest_NQR_line_MHz": 3.01}, "N": {"Vzz_1e21_V_per_m2": -8.92, "asymmetry": 0.15, "Vzz_axis": "at 56° to its shortest bond (to C)", "isotope": "14N", "quadrupole_coupling_size_MHz": 4.41, "highest_NQR_line_MHz": 3.47}}}, "structure": {"cell": {"a": 7.27, "b": 7.028, "c": 14.446, "alpha": 86.16, "beta": 81.62, "gamma": 72.59}, "sites": [["C", "2i", 0.0021, 0.4665, 0.1762], ["C", "2i", 0.0392, 0.7906, 0.128], ["C", "2i", 0.1118, 0.1768, 0.9258], ["C", "2i", 0.0973, 0.6124, 0.1781], ["C", "2i", 0.1226, 0.2238, 0.5464], ["C", "2i", 0.1559, 0.4972, 0.8753], ["C", "2i", 0.1473, 0.9337, 0.3429], ["C", "2i", 0.2103, 0.3185, 0.9275], ["C", "2i", 0.1999, 0.7469, 0.3852], ["C", "2i", 0.23, 0.1948, 0.235], ["C", "2i", 0.2661, 0.6462, 0.8754], ["C", "2i", 0.2875, 0.0071, 0.2868], ["C", "2i", 0.3774, 0.2791, 0.9829], ["C", "2i", 0.3748, 0.6863, 0.604], ["C", "2i", 0.3967, 0.627, 0.371], ["C", "2i", 0.4644, 0.299, 0.683], ["C", "2i", 0.4813, 0.891, 0.2756], ["H", "2i", -0.0025, 0.0254, 0.3496], ["H", "2i", 0.1095, 0.9055, 0.132], ["H", "2i", 0.1393, 0.0879, 0.5091], ["H", "2i", 0.1564, 0.0382, 0.9657], ["H", "2i", 0.1802, 0.1847, 0.6132], ["H", "2i", 0.1979, 0.3179, 0.5037], ["H", "2i", 0.2125, 0.5874, 0.2215], ["H", "2i", 0.2605, 0.6942, 0.9464], ["H", "2i", 0.2072, 0.7774, 0.8324], ["H", "2i", 0.2732, 0.6252, 0.576], ["H", "2i", 0.3611, 0.4037, 0.0278], ["H", "2i", 0.3145, 0.39, 0.6946], ["H", "2i", 0.3282, 0.7136, 0.6786], ["H", "2i", 0.3493, 0.2473, 0.1976], ["H", "2i", 0.3895, 0.1449, 0.0269], ["H", "2i", 0.3802, 0.8246, 0.5667], ["H", "2i", 0.4201, 0.5791, 0.8493], ["H", "2i", 0.4094, 0.0546, 0.7681], ["H", "2i", 0.5153, 0.2593, 0.9366], ["O", "2i", 0.0768, 0.6612, 0.4389], ["O", "2i", 0.4316, 0.4437, 0.4116], ["N", "2i", 0.0514, 0.2878, 0.2282]], "relaxed_in": "r²SCAN+rVV10", "starting_structure": "a measured one from the Crystallography Open Database"}, "ground_state": {"method": "r²SCAN+rVV10", "program": "dft", "energy_above_hull_meV_per_atom": 185, "magnetic_order": "none"}, "notes_on_the_results": {"notes": ["By Löwdin's projections, N's p orbital along the axis of Vzz holds 1.59 electrons, and the two across it 1.16 each on average. These counts move charge from anions to cations, so they compare only between sites with like neighbours, and to about 0.03 electron. In our tests such counts followed large changes of a gradient, but not always those of about 10%.", "Where the asymmetry is near 1, Vzz's sign and axis say little.", "The remaining notes are on the crystal's structure and ground state.", "Its volume ends 9% smaller and its cell's c ends 8% shorter than in the measured structure from which it began. The calculation leaves out thermal and zero-point expansion."]}, "run_times": {"this_property": ["r²SCAN+rVV10 single point with electric field gradients (78 atoms, 60 k-points): 37 s on 16 vCPUs (Intel Xeon).", "r²SCAN+rVV10 single point (78 atoms, 60 k-points): 84 s on 16 vCPUs (Intel Xeon).", "Together these used 32 vCPU-minutes."]}}